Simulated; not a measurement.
{"formula": "MgAl2S4", "space_group": "I-4", "property": "elastic stiffness", "method": {"name": "r²SCAN, from the stresses under strains of about 1% with the atoms relaxed, at 0 K", "program": "dft", "known_error": "In our tests of r²SCAN on semiconductors and insulators without moments, the bulk modulus was typically 6% from the measured one (167 crystals), and the shear modulus 4%, mostly too high (57)."}, "notes": ["The constants are the independent ones, in Voigt's notation, with x along a and y in the plane of a and b.", "The first three moduli are a polycrystal's, as Hill's means of Reuss's and Voigt's bounds, and they give the sound speeds and the Debye temperature. The hydrostatic bulk modulus is a single crystal's, in the limit of zero pressure. The minimum conductivity is Cahill's estimate of what vibrations alone would carry in the same solid fully disordered, at high temperature, and isn't the crystal's.", "An elastically stable crystal can still have unstable vibrations.", "The remaining notes are on the crystal's structure and ground state.", "The gap in r²SCAN is typically 20 to 30% too narrow, by our tests."], "structure": {"cell": {"a": 5.525, "c": 10.157}, "sites": [["Mg", "2a", 0, 0, 0], ["Al", "2b", 0, 0, 0.5], ["Al", "2c", 0, 0.5, 0.25], ["S", "8g", 0.2275, 0.242, 0.3696]], "relaxed_in": "r²SCAN", "starting_structure": "a calculated one from the Open Quantum Materials Database"}, "values": {"bulk_modulus_GPa": 44.5, "shear_modulus_GPa": 24.0, "young_modulus_GPa": 61.1, "poisson_ratio": 0.27, "elastically_stable": true, "elastic_constants_GPa": {"C11": 64.4, "C12": 29.1, "C13": 38.1, "C33": 61.8, "C44": 37.3, "C66": 31.3, "C16": -2.7}, "density_g_per_cm3": 2.21, "hydrostatic_bulk_modulus_GPa": 44.4, "bulk_modulus_bounds_GPa": [44.4, 44.6], "shear_modulus_bounds_GPa": [21.2, 26.9], "universal_anisotropy_index": 1.4, "bulk_over_shear_modulus": 1.85, "young_moduli_along_x_y_z_GPa": [39.8, 39.8, 30.7], "linear_compressibilities_along_x_y_z_per_TPa": [8.24, 8.24, 6.02], "longitudinal_sound_speed_km_per_s": 5.88, "transverse_sound_speed_km_per_s": 3.29, "mean_sound_speed_km_per_s": 3.67, "debye_temperature_K": 389, "minimum_lattice_thermal_conductivity_W_per_m_K": 0.88}, "ground_state": {"method": "r²SCAN", "program": "dft", "energy_above_hull_meV_per_atom": 7, "magnetic_order": "none"}, "notes_on_the_results": {"notes": ["The remaining notes are on the crystal's structure and ground state.", "The crystal lies 7 meV per atom above another structure of this formula, a measured one (COD 1536643) in space group Pnma."]}, "run_times": {"this_property": ["r²SCAN relaxation in a fixed cell for the elastic constants, 3 runs (7 atoms, 128 k-points): from 9 s (2 steps) to 21 s (4 steps) on 4 vCPUs (AMD EPYC), summing to 48 s.", "r²SCAN relaxation in a fixed cell for the elastic constants, 2 runs (7 atoms, 128 k-points, 5 steps): 11 s each on 16 vCPUs (AMD EPYC).", "Together these used 9.1 vCPU-minutes."]}}